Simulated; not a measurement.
{"formula": "BeZnSi2P4", "space_group": "I-4", "property": "point defect", "of": {"defect": "Si vacancy", "site": ["Si", "2b", 0, 0, 0.5]}, "method": {"name": "HSE06 supercell at one k-point, with the atoms held where r²SCAN left them after a search in PBEsol, and corrected for its size", "program": "VASP 6.6.1, with our DFT code for the band gap and the permittivities, and pydefect 0.10.1 for the correction", "known_error": "This sort of defect wasn't checked systematically, but donors' levels deeper than 0.1 eV were 0.3 eV from measured ones on average, and anion vacancies' 0.5 eV."}, "notes": ["At a charge of −2 or above, the vacancy's holes can bond the anions around it in many ways. So further starting structures brought those anions together, or moved one towards the empty site. The most promising new structures, if any, were also relaxed in r²SCAN, and count where it finds them clearly lower. A still lower one isn't ruled out.", "The remaining notes are on the crystal's structure and ground state.", "The gap in r²SCAN is typically 20 to 30% too narrow, by our tests."], "caution": "Some of these results are doubtful; see the notes after them.", "structure": {"cell": {"a": 5.242, "c": 10.356}, "sites": [["Be", "2a", 0, 0, 0], ["Zn", "2c", 0, 0.5, 0.25], ["Si", "2b", 0, 0, 0.5], ["Si", "2d", 0, 0.5, 0.75], ["P", "8g", 0.2372, 0.2519, 0.8803]], "relaxed_in": "r²SCAN", "starting_structure": "a calculated one from the Open Quantum Materials Database"}, "values": {"host_band_gap_eV": 1.97, "stable_charges": [2, 1, 0], "further_charges_may_be_stable": true, "transition_levels": [{"charges": "+2/+1", "above_valence_band_eV": 0.44, "below_conduction_band_eV": 1.53}, {"charges": "+1/0", "above_valence_band_eV": 0.59, "below_conduction_band_eV": 1.38}]}, "ground_state": {"method": "r²SCAN", "program": "our DFT code", "energy_above_hull_meV_per_atom": 10, "magnetic_order": "none"}, "notes_on_the_results": {"notes": ["Charges from +2 to −4 were calculated, in a supercell of 48 atoms whose images lie 9.8 Å apart. There, at one mean-value k-point, away from Γ, VASP relaxed 41 defect structures with PBEsol, and then, with r²SCAN, the best at each charge that the defect held. A relaxation stops, often at its first step in the second functional, once it is predicted to gain under 4 meV more in the first or 8 meV in the second, and that gain is counted. One that runs out of steps may have up to 50 meV left. The size correction (after Kumagai and Oba) uses a static permittivity of 10.5 to 10.8 by axis. Of two sites it is on the one that is lowest at a charge of −4, by 0.30 eV in PBEsol. Its other charges were started only there, and on another site its levels may differ.", "VASP then ran HSE06 on eight of the defect's structures and on the perfect cell, with the atoms held. Those are the states that were stable in r²SCAN or might become so, and the hybrid hasn't tested any other charge. The valence-band top is the perfect cell's highest level, moved by r²SCAN's step from its k-point to the true top, and the gap of 2.0 eV is HSE06's by our DFT code.", "As the Fermi level rises through the gap, the defect's charge goes from +2 to +1, then 0. (+2/+1) lies 0.44 eV above the valence-band top and 1.53 eV below the conduction-band bottom. (+1/0) lies 0.59 eV above the valence-band top and 1.38 eV below the conduction-band bottom. No negative state was found to be stable in the gap (though the crossing (0/−3) lies only 0.08 eV inside the conduction band).", "Counting from the valence-band top, the study from r²SCAN's energies, in the same gap, has (+2/+1) at 0.43 eV; (+1/0) at 0.68 eV; (0/−3) at 1.94 eV.", "At a charge of 0, one P atom nearby moves 2.3 Å, into the empty site, and then has 3 P at 2.24 Å. At a charge of +1, with one unpaired electron and 47% of the atoms' spin on one Si, one P atom nearby moves 2.2 Å, into the empty site, and then has 3 P at 2.23 to 2.26 Å. At a charge of +2, one P atom nearby moves 2.2 Å, into the empty site, and then has 3 P at 2.23 to 2.26 Å.", "At a charge of 0, +1 and +2 it has in effect become P on Si's site beside a vacancy of P. No barrier to that change was calculated, so a plain vacancy may persist, with other levels. Only the nearest neighbours are listed, so longer bonds may be left out.", "The closed shell at a charge of −4 didn't come out stable, but may be, since in r²SCAN the size correction and the valence-band top's move to HSE06's come to over two thirds of its level's height.", "The charge +1 is stable by only 0.07 eV, which is within this method's error, so it may not be stable at all."]}, "run_times": {"this_property": ["Our DFT code, r²SCAN single point (8 atoms, 75 k-points): 6 s on 4 vCPUs (AMD EPYC).", "Our DFT code, HSE06 single point with band energies (8 atoms, 75 k-points, bands at 4 k-points): 61 s on 16 vCPUs (AMD EPYC).", "Our DFT code, r²SCAN single point with band energies (8 atoms, 128 k-points, bands at 4 k-points): 9 s on 4 vCPUs (AMD EPYC).", "Our DFT code, r²SCAN DFPT Γ-point phonons, permittivity and Born charges with their ground state (8 atoms, 5×5×5 k-mesh, further k-points of its own for the field's response): 15 s on 16 vCPUs (AMD EPYC).", "pydefect, finite-size charge corrections, 52 runs: 2 to 4 s each on 4 vCPUs (AMD EPYC), summing to 2.1 min.", "Its runs, timed or not, include those on the perfect crystal, and the semilocal search for the defect's structures."]}}